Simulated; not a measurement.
{"formula": "ZrMo2O8", "space_group": "P-3m1", "property": "Seebeck coefficient against doping and temperature", "of": {"carriers": "electrons"}, "method": {"name": "Boltzmann equation at a constant relaxation time, on HSE06's bands with spin–orbit coupling, as our own script fitted them to its levels and r²SCAN's", "program": "The DFT code and BoltzTraP2 26.3.1"}, "notes": ["BoltzTraP2 interpolated the bands from 93 k-points that symmetry leaves distinct, and misses further points near the edges by about 2 meV.", "Each mass is that of one parabolic band with as many electrons and the same conductivity or Seebeck coefficient.", "While one sign of carrier conducts, the coefficient depends on how the relaxation time changes with energy, and not on its length. The second set of values has scattering in proportion to the density of states, which in doped crystals missed measurements by more, nearly always falling short, and sometimes had the wrong sign.", "The highest power factor is sought among the dopings of 10¹⁷ to 10²¹ per cm³ that give the coefficient the carriers' own sign, and leave the Fermi level within 0.5 eV of the gap.", "Doping only moves the Fermi level in the static crystal's bands, which is crude at 10²¹ per cm³. Phonon drag and polarons are left out, and whether the crystal can be so doped or so heated isn't calculated.", "The remaining notes are on the crystal's structure and ground state.", "In a wide-gap oxide of Ti, V, Nb, Ta, Mo or W, the gap in r²SCAN+rVV10 is typically 0 to 15% below the measured edge of absorption, by our tests."], "caution": "Some of these results are doubtful; see the notes after them.", "structure": {"cell": {"a": 5.922, "c": 5.526}, "sites": [["Zr", "1a", 0, 0, 0], ["Mo", "2d", "1/3", "2/3", 0.3111], ["O", "2d", "1/3", "2/3", 0.6188], ["O", "6i", 0.1677, 0.8323, 0.2109]], "relaxed_in": "r²SCAN+rVV10", "starting_structure": "a calculated one from the Materials Project"}, "values": {"net_doping_per_cm3": [1e+18, 1e+19, 1e+20, 1e+21], "seebeck_coefficient_microvolt_per_K": {"300 K": [-561, -366, -192, -69], "600 K": [-678, -480, -288, -117], "900 K": [-732, -534, -337, -152]}, "seebeck_coefficient_with_scattering_by_density_of_states_microvolt_per_K": {"300 K": [-470, -275, -108, -51], "600 K": [-594, -397, -212, -84], "900 K": [-664, -466, -273, -110]}, "seebeck_coefficient_by_axis_microvolt_per_K": {"a": {"300 K": [-563, -367, -194, -69], "600 K": [-680, -482, -289, -118], "900 K": [-733, -535, -338, -153]}, "c": {"300 K": [-513, -316, -135, 7], "600 K": [-595, -397, -203, -29], "900 K": [-645, -447, -250, -75]}}, "conductivity_over_relaxation_time_1e18_per_ohm_m_s": {"300 K": [0.03, 0.29, 2.8, 25], "600 K": [0.026, 0.26, 2.6, 24], "900 K": [0.024, 0.24, 2.4, 22]}, "conductivity_over_relaxation_time_by_axis_1e18_per_ohm_m_s": {"a": {"300 K": [0.043, 0.43, 4.1, 37], "600 K": [0.039, 0.39, 3.8, 35], "900 K": [0.036, 0.36, 3.5, 33]}, "c": {"300 K": [0.0032, 0.031, 0.25, 0.68], "600 K": [0.0016, 0.016, 0.14, 0.58], "900 K": [0.001, 0.01, 0.092, 0.49]}}, "fermi_level_above_the_conduction_band_bottom_eV": {"300 K": [-0.1, -0.04, 0.04, 0.17], "600 K": [-0.26, -0.14, -0.02, 0.16], "900 K": [-0.46, -0.28, -0.09, 0.13]}, "conductivity_mass_in_electron_masses": {"300 K": [0.95, 0.96, 0.99, 1.1], "600 K": [1.1, 1.1, 1.1, 1.2], "900 K": [1.2, 1.2, 1.2, 1.3]}, "seebeck_mass_in_electron_masses": {"300 K": [1.7, 1.7, 1.9, 2.4], "600 K": [2.1, 2.1, 2.1, 2.2], "900 K": [2.1, 2.1, 2.1, 2.1]}, "highest_power_factor_over_relaxation_time_1e10_W_per_m_K2_s": {"300 K": 14, "600 K": 34, "900 K": 51}, "doping_at_that_power_factor_per_cm3": {"300 K": 4e+20, "600 K": 6e+20, "900 K": 9e+20}, "seebeck_coefficient_at_that_power_factor_microvolt_per_K": {"300 K": -111, "600 K": -149, "900 K": -164}, "gap_of_these_bands_eV": 4.58}, "ground_state": {"method": "r²SCAN+rVV10", "program": "dft", "energy_above_hull_meV_per_atom": 33, "magnetic_order": "none"}, "notes_on_the_results": {"notes": ["The bands are r²SCAN's, corrected by a fit to HSE06's own levels at 46 k-points. Near the edges the fit misses a point that is left out of it by about 2 meV, on average.", "The bands have a gap of 4.58 eV, against a gap of 3.58 eV in r²SCAN with spin–orbit coupling.", "Within 0.3 eV of their bottom, the conduction bands have minima at Γ (one valley) and at Γ (one valley, 0.07 eV higher).", "The values without an axis are for grains of all orientations side by side. It can conduct under 5% as well along c as it does at best, so the coefficient there is of little use.", "The remaining notes are on the crystal's structure and ground state.", "The crystal lies 33 meV per atom above another structure of this formula, a measured one (COD 1540280) in space group C2/c."], "on_the_method": {"known_error": "In our only tests with gaps over 1 eV in r²SCAN, on three oxides and TiCoSb, whose gaps reach 2.2 eV, it fell short of all 14 measured coefficients, typically by a third."}}, "run_times": {"this_property": ["r²SCAN single point, 2 runs (11 atoms): 7 s (4×4×4 k-mesh) and 12 s (336 k-points) on 4 vCPUs (AMD EPYC).", "r²SCAN single point with band energies, 2 runs (11 atoms, 4×4×4 k-mesh): 9 s (bands at 52 k-points) and 10 s (bands at 15 k-points) on 4 vCPUs (AMD EPYC).", "r²SCAN+SOC single point with band energies, 2 runs (11 atoms, 4×4×4 k-mesh): 9 s (bands at 42 k-points) and 21 s (bands at 83 k-points) on 16 vCPUs (AMD EPYC).", "r²SCAN+SOC single point with band energies, 2 runs (11 atoms, 4×4×4 k-mesh): 14 s (bands at 7 k-points) and 17 s (bands at 8 k-points) on 4 vCPUs.", "Gaussian-process model of a hybrid's correction to the bands, 3 runs: 1 s each on 4 vCPUs (AMD EPYC), summing to 3 s.", "HSE06+SOC single point with band energies, 2 runs (11 atoms, 3×3×3 k-mesh, light settings): 86 s (bands at 17 k-points) and 1.7 min (bands at 22 k-points) on 16 vCPUs (AMD EPYC).", "BoltzTraP2, band interpolation and Boltzmann transport (11 atoms, 12 bands, 93 irreducible k-points): 4 s on 4 vCPUs (AMD EPYC).", "BoltzTraP2, band interpolation and search for valleys (11 atoms, 12 bands, 93 irreducible k-points): 3 s on 4 vCPUs (AMD EPYC).", "Together these used 63 vCPU-minutes."]}}